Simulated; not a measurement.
{"formula": "Ta4CrFe3", "space_group": "P4/mmm", "property": "magnetic moments under pressure", "method": {"name": "r²SCAN, from cells of slightly less and more volume with the shape and atoms relaxed, at 0 K", "program": "dft", "known_error": "In our tests of r²SCAN on three strongly magnetic metals, the net moment's fall with pressure was within 12% of the measured one in two of them, but three times too small in YFe₂, and in 29 crystals whose d ln m/d ln V was 1 or more, another meta-GGA found no magnetic order in half, and typically differed by a factor of two in the rest."}, "notes": ["The values leave out spin–orbit coupling.", "The remaining notes are on the crystal's structure and ground state.", "r²SCAN puts the magnetic metals Cr, Fe and Co too low in energy beside many of their compounds, so one that has been made can seem unstable, most of all where that element is among its competing phases.", "r²SCAN can give a metal moments that are too large, or that the real one lacks, and can choose the wrong order."], "values": {"log_moment_slope_with_log_volume": 2.86, "hydrostatic_bulk_modulus_GPa": 212}, "structure": {"cell": {"a": 3.062, "c": 12.306}, "sites": [["Ta", "2g", 0, 0, 0.1248], ["Ta", "2g", 0, 0, 0.3748], ["Cr", "1c", 0.5, 0.5, 0], ["Fe", "1d", 0.5, 0.5, 0.5], ["Fe", "2h", 0.5, 0.5, 0.2509]], "relaxed_in": "r²SCAN", "starting_structure": "a calculated one from the Alexandria database"}, "ground_state": {"method": "r²SCAN", "program": "dft", "energy_above_hull_meV_per_atom": 51, "magnetic_order": "ferrimagnetic"}, "notes_on_the_results": {"notes": ["With 2% less and more volume (steps of 0.02 in ln V), and the shape and atoms relaxed, in the same magnetic order, the pressure changes by +4.43 and −4.05 GPa, which is a bulk modulus of 212 GPa. Each 1% of volume changes a by 0.32% and c by 0.36%.", "The integral of the spin density's size, which is 0.89 μB per atom, changes by −5.60% when squeezed and by +5.84% when stretched, so d ln m/d ln V is 2.86. The net moment changes by −0.012 and +0.010 μB per formula unit."]}, "run_times": {"this_property": ["r²SCAN relaxation in a fixed cell, 7 runs (8 atoms, 768 k-points, spin-polarised): from 8 s (1 step) to 44 s (3 steps) on 16 vCPUs, summing to 2.8 min."]}}